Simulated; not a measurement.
{"material": "amorphous SiO₂/largely crystalline HfO₂ with an oxide layer of 75% Sm and 25% P", "family": "dipole layers between amorphous silica and largely crystalline hafnia", "design": {"dopant": "Sm", "codopant": "P", "share": 25}, "added_cations_1e14_per_cm2": {"P": 1.81, "Sm": 5.44}, "method": "Learned potentials made this structure. NEP89 quenched the two films, and PET-MAD relaxed them, and then, with every mass set to 25 u, melted the middle of the stack at 5000 K, held it at 3200 K for 4.5 ps, cooled it to 1400 K in 9 ps and then to 100 K, and relaxed it. r²SCAN in our DFT code at 500 eV (PAW, Γ point, dipole correction) then relaxed it for up to 12 steps, towards 0.12 eV/Å. Atoms tagged 0 stayed where the potentials put them, and those tagged 2 moved as one body. The undoped stacks' and crystalline oxides' values were calculated beforehand in our DFT code, with the same PAW files. A threshold shift is the vacuum step of a blank, which is the same stack with a layer of HfO₂, less this stack's. The learned potential is poor for open 4f shells, so it melted Y in place of Sm, and only the DFT relaxation tells the two apart. There Sm is trivalent, with its 4f electrons held in the core, so their levels are left out of the gap. In trials with P alone, no chain of bonds joined the silica to the hafnia in 3 of 16 cells. The shift of such a cell is that of two separate faces with the oxide between them, and not of a bonded gate stack.", "check_against_measurements": "This method missed its check: for six elements, differences between mean shifts were 0.32 V off, where 0.25 was allowed and predicting no change gives 0.44. That supports a large change's direction, and not its size. The other quantities are unchecked. No measured shift was compared for P. No measured shift was compared for Sm.", "limits": "There is no silicon channel, gate metal or fixed charge, and the layer was put at the interface by hand. The potentials have no explicit long-range electrostatics. PET-MAD's energies favour large dipoles more than r²SCAN's do, so it probably exaggerates differences between layers. The slab's free faces can set its gap. The melt's height is fixed by an assumed volume for each oxide, which the added thickness mostly repeats.", "note": "This is one small glass. Its step scatters from glass to glass by 0.6 to 1.2 V, depending on the layer, so only the mean of many is a prediction. A state's shares are as our DFT code divides it among the atoms, and another division would give other shares.", "caution": "Some of these results are doubtful; see the notes after them.", "zero_of_the_shifts": "The blank only adds HfO₂ to HfO₂, which should shift nothing, yet its vacuum step lies 0.26 ± 0.05 V from that of the stack with no layer, for an unknown cause. So the zero of these shifts is unsure by about that much, and those from the blank were mostly more negative than the measured ones.", "threshold_shift_of_all_cells_V": {"mean": -0.531, "standard_error": 0.08, "cells": 126, "mean_from_the_stack_with_no_layer": -0.278}, "r2SCAN": {"vacuum_step_hafnia_less_silica_eV": -1.659, "slab_gap_eV": 3.526, "highest_filled_state_shares": {"Si": 0.02, "O": 0.95, "Hf": 0.0, "P": 0.0, "Sm": 0.02}, "lowest_empty_state_shares": {"Si": 0.0, "O": 0.39, "Hf": 0.49, "P": 0.0, "Sm": 0.12}, "threshold_shift_V": 0.286, "largest_force_left_eV_per_angstrom": 0.216, "dopants": {"P": {"effective_coordination_number": 3.97, "oxygen_bond_angstrom": 1.54, "share_of_its_oxygens_on_Si": 0.12, "share_of_its_oxygens_on_Hf": 0.62}, "Sm": {"effective_coordination_number": 4.93, "oxygen_bond_angstrom": 2.308, "share_of_its_oxygens_on_Si": 0.31, "share_of_its_oxygens_on_Hf": 0.69}}, "Si_O_Si_bridges": 43, "oxygens_on_one_Si": 10, "O_O_bonds": 0}, "structure_from_the_learned_potentials": {"cell_angstrom": [10.5, 10.5, 30.0], "elements": "Si Si Si O Si O Si O O O O Si Si Si Si O O Si O Si Si O O Si O Si O O Si O O Si O Si O Si Si O Si Si Si O O O O O O O O Si O O O O Si O O O O O O O O O O O O O O O O O O Hf Hf O O O O O O O O O Hf O O O O O O O O Hf O O O Hf O Hf O O Hf O Hf Hf Hf O O O Hf O O Hf Hf O O Hf O O Hf Hf O O O Hf Hf O O Hf Hf O Hf O O O O Hf Hf O O Hf O O O P O O O Sm O O O Sm Sm O O O P O O Sm Sm O Sm O", "tags": "1011110001110111010111011010011010000100011100000101010010010000010101112111121121112221222121112212112211222222221122221121211112112121121212211111111111111111111111", "positions_angstrom": [[4.366, 7.535, 10.559], [4.583, 10.281, 6.413], [7.481, 3.416, 11.619], [7.554, 1.885, 12.245], [10.394, 9.313, 11.857], [8.396, 3.642, 10.312], [7.96, 3.932, 8.799], [3.571, 0.845, 5.655], [2.392, 4.998, 7.917], [3.252, 3.893, 10.94], [5.772, 7.061, 9.888], [0.081, 5.839, 14.969], [2.43, 1.911, 6.172], [2.691, 10.104, 11.071], [4.614, 2.998, 10.816], [2.902, 0.895, 10.145], [4.439, 0.126, 8.016], [2.183, 4.344, 12.141], [9.932, 1.533, 7.672], [9.72, 5.148, 12.065], [8.028, 0.444, 11.578], [4.928, 7.817, 12.144], [4.771, 2.489, 9.194], [6.135, 8.786, 12.79], [5.991, 3.873, 11.204], [3.667, 1.329, 8.818], [3.273, 6.498, 9.946], [2.744, 3.464, 5.744], [8.448, 7.494, 6.97], [2.535, 5.868, 12.568], [3.608, 8.954, 10.341], [3.612, 7.319, 6.7], [0.455, 8.536, 13.125], [7.721, 10.218, 6.232], [0.664, 5.128, 6.052], [2.115, 6.365, 8.749], [6.062, 6.389, 8.439], [6.807, 9.854, 11.737], [2.249, 4.91, 6.292], [8.604, 1.15, 8.525], [9.87, 1.815, 6.068], [2.298, 3.223, 13.285], [9.562, 8.498, 10.72], [9.164, 6.071, 10.806], [9.361, 3.34, 5.73], [0.924, 1.578, 5.603], [7.606, 2.42, 8.34], [9.434, 7.773, 8.248], [8.337, 8.736, 5.93], [9.8, 7.215, 9.783], [4.711, 6.505, 7.579], [4.656, 1.807, 11.873], [7.852, 10.403, 7.844], [9.314, 10.424, 12.418], [9.651, 4.77, 6.474], [9.295, 4.494, 8.047], [0.751, 6.564, 9.532], [6.132, 10.405, 5.886], [3.072, 6.178, 5.644], [10.098, 5.947, 13.435], [4.128, 8.732, 6.114], [7.008, 7.414, 7.664], [8.808, 6.131, 6.14], [6.715, 4.896, 8.428], [2.352, 7.602, 7.71], [1.097, 9.858, 10.915], [8.712, 0.802, 5.488], [2.964, 10.086, 12.657], [2.51, 1.845, 7.799], [8.613, 0.763, 10.098], [8.385, 4.29, 12.664], [0.567, 4.351, 11.631], [8.672, 1.691, 24.438], [0.657, 5.286, 19.288], [5.894, 8.432, 18.369], [6.176, 2.256, 16.97], [1.747, 0.127, 19.313], [8.641, 3.442, 22.484], [2.71, 2.788, 16.27], [9.67, 4.196, 18.3], [0.987, 8.677, 24.512], [4.698, 8.6, 20.891], [7.455, 4.452, 16.203], [4.418, 7.142, 18.496], [4.796, 5.179, 22.968], [8.675, 8.683, 24.448], [8.639, 10.43, 22.492], [9.803, 8.907, 20.707], [5.916, 3.432, 22.672], [3.426, 1.684, 24.45], [8.644, 6.941, 22.482], [5.256, 2.899, 14.654], [0.671, 6.936, 22.682], [3.299, 3.575, 20.249], [5.362, 9.75, 13.946], [2.191, 8.325, 20.348], [3.427, 8.674, 24.438], [7.385, 6.932, 24.064], [0.095, 4.332, 15.576], [10.052, 5.187, 22.969], [4.338, 5.432, 16.269], [4.381, 3.378, 18.604], [7.38, 3.437, 24.064], [3.392, 6.913, 22.49], [2.885, 6.713, 16.652], [3.359, 10.178, 20.334], [10.052, 8.682, 22.981], [3.386, 10.436, 22.493], [3.387, 3.424, 22.484], [3.425, 5.17, 24.444], [10.052, 1.685, 22.976], [0.985, 1.685, 24.506], [0.982, 5.185, 24.502], [7.383, 10.434, 24.072], [0.813, 8.923, 18.952], [9.809, 5.247, 20.875], [0.664, 3.435, 22.686], [2.136, 10.43, 24.081], [6.236, 8.68, 24.496], [0.665, 10.432, 22.698], [8.37, 5.631, 17.36], [3.667, 6.885, 20.404], [6.231, 5.183, 24.493], [7.371, 7.456, 17.29], [8.672, 5.191, 24.435], [1.013, 3.302, 17.05], [4.549, 3.522, 16.462], [4.648, 5.112, 20.854], [4.79, 10.117, 18.814], [2.135, 6.927, 24.075], [8.6, 7.105, 20.322], [7.343, 8.702, 19.821], [4.795, 1.684, 22.974], [7.633, 5.632, 19.356], [6.233, 1.69, 24.497], [1.969, 8.153, 17.643], [4.113, 1.647, 20.69], [4.803, 8.678, 22.971], [8.475, 0.15, 20.44], [5.911, 10.434, 22.687], [1.552, 3.327, 19.152], [2.136, 3.431, 24.073], [5.917, 6.929, 22.673], [10.051, 7.013, 18.893], [1.69, 5.324, 17.523], [4.669, 9.504, 15.347], [3.883, 0.241, 15.619], [10.273, 1.634, 16.989], [9.942, 9.618, 17.372], [8.189, 8.49, 15.506], [9.476, 6.675, 15.881], [7.135, 1.666, 20.456], [5.82, 9.215, 16.356], [7.28, 2.591, 15.177], [5.659, 1.594, 18.886], [1.531, 6.615, 15.12], [2.214, 5.437, 20.468], [8.402, 0.378, 15.868], [9.274, 0.488, 17.144], [3.789, 8.22, 15.248], [7.234, 8.043, 13.677], [8.545, 3.441, 20.245], [2.44, 7.788, 13.366], [9.758, 1.608, 20.813], [3.614, 1.624, 13.686], [8.362, 0.72, 18.381]]}, "structure_after_r2SCAN": {"cell_angstrom": [10.5, 10.5, 30.0], "elements": "Si Si Si O Si O Si O O O O Si Si Si Si O O Si O Si Si O O Si O Si O O Si O O Si O Si O Si Si O Si Si Si O O O O O O O O Si O O O O Si O O O O O O O O O O O O O O O O O O Hf Hf O O O O O O O O O Hf O O O O O O O O Hf O O O Hf O Hf O O Hf O Hf Hf Hf O O O Hf O O Hf Hf O O Hf O O Hf Hf O O O Hf Hf O O Hf Hf O Hf O O O O Hf Hf O O Hf O O O P O O O Sm O O O Sm Sm O O O P O O Sm Sm O Sm O", "tags": "1011110001110111010111011010011010000100011100000101010010010000010101112111121121112221222121112212112211222222221122221121211112112121121212211111111111111111111111", "positions_angstrom": [[4.398, 7.523, 10.556], [4.583, 10.281, 6.413], [7.483, 3.432, 11.596], [7.57, 1.893, 12.194], [10.327, 9.27, 11.966], [8.418, 3.647, 10.307], [7.96, 3.932, 8.799], [3.571, 0.845, 5.655], [2.392, 4.998, 7.917], [3.283, 3.909, 10.848], [5.801, 7.053, 9.889], [0.386, 5.677, 14.808], [2.43, 1.911, 6.172], [2.767, 10.12, 11.125], [4.644, 3.023, 10.779], [2.825, 0.853, 10.108], [4.439, 0.126, 8.016], [2.202, 4.368, 12.018], [9.932, 1.533, 7.672], [9.777, 5.095, 11.971], [8.026, 0.452, 11.521], [4.988, 7.799, 12.125], [4.771, 2.489, 9.194], [6.233, 8.761, 12.693], [6.01, 3.919, 11.175], [3.667, 1.329, 8.818], [3.304, 6.523, 9.901], [2.744, 3.464, 5.744], [8.448, 7.494, 6.97], [2.503, 5.925, 12.344], [3.66, 8.961, 10.392], [3.612, 7.319, 6.7], [0.179, 8.57, 13.382], [7.721, 10.218, 6.232], [0.664, 5.128, 6.052], [2.115, 6.365, 8.749], [6.062, 6.389, 8.439], [6.828, 9.853, 11.604], [2.249, 4.91, 6.292], [8.604, 1.15, 8.525], [9.87, 1.815, 6.068], [2.348, 3.33, 13.222], [9.574, 8.484, 10.762], [9.167, 6.06, 10.775], [9.361, 3.34, 5.73], [0.924, 1.578, 5.603], [7.606, 2.42, 8.34], [9.434, 7.773, 8.248], [8.337, 8.736, 5.93], [9.806, 7.223, 9.777], [4.711, 6.505, 7.579], [4.708, 1.809, 11.787], [7.852, 10.403, 7.844], [9.295, 10.463, 12.418], [9.651, 4.77, 6.474], [9.295, 4.494, 8.047], [0.765, 6.59, 9.55], [6.132, 10.405, 5.886], [3.072, 6.178, 5.644], [10.26, 5.876, 13.319], [4.128, 8.732, 6.114], [7.008, 7.414, 7.664], [8.808, 6.131, 6.14], [6.715, 4.896, 8.428], [2.352, 7.602, 7.71], [1.215, 9.585, 11.181], [8.712, 0.802, 5.488], [3.074, 10.2, 12.696], [2.51, 1.845, 7.799], [8.684, 0.765, 10.085], [8.445, 4.256, 12.648], [0.593, 4.285, 11.485], [8.991, 1.622, 24.202], [0.952, 5.199, 19.043], [6.221, 8.305, 18.115], [6.639, 2.238, 16.689], [2.037, 0.065, 19.105], [8.961, 3.373, 22.248], [3.234, 2.89, 16.018], [9.972, 4.164, 18.034], [1.306, 8.608, 24.276], [5.019, 8.505, 20.671], [7.562, 4.527, 16.046], [4.718, 7.032, 18.258], [5.116, 5.11, 22.732], [8.995, 8.614, 24.212], [8.958, 10.361, 22.256], [10.143, 8.828, 20.505], [6.235, 3.364, 22.436], [3.745, 1.615, 24.214], [8.964, 6.872, 22.247], [5.645, 2.973, 14.422], [0.991, 6.867, 22.447], [3.666, 3.517, 19.99], [5.541, 9.754, 13.853], [2.508, 8.24, 20.095], [3.747, 8.605, 24.202], [7.705, 6.863, 23.828], [0.394, 4.153, 15.336], [10.371, 5.118, 22.734], [4.751, 5.534, 15.995], [4.795, 3.384, 18.366], [7.7, 3.368, 23.828], [3.712, 6.844, 22.254], [3.214, 6.657, 16.448], [3.653, 10.097, 20.098], [10.371, 8.613, 22.745], [3.706, 10.367, 22.258], [3.706, 3.355, 22.248], [3.745, 5.101, 24.208], [10.372, 1.616, 22.74], [1.304, 1.616, 24.271], [1.302, 5.116, 24.266], [7.703, 10.365, 23.836], [1.143, 8.85, 18.704], [10.118, 5.195, 20.635], [0.983, 3.366, 22.45], [2.456, 10.362, 23.846], [6.556, 8.611, 24.26], [0.984, 10.363, 22.462], [8.614, 5.652, 17.158], [3.98, 6.812, 20.171], [6.55, 5.114, 24.258], [7.744, 7.49, 16.998], [8.992, 5.122, 24.199], [1.485, 3.236, 16.808], [5.121, 3.657, 16.241], [4.985, 5.051, 20.625], [5.034, 9.948, 18.591], [2.455, 6.858, 23.839], [8.95, 7.072, 20.106], [7.707, 8.685, 19.547], [5.114, 1.615, 22.738], [7.9, 5.678, 19.128], [6.552, 1.621, 24.261], [2.304, 8.139, 17.383], [4.4, 1.578, 20.425], [5.123, 8.609, 22.736], [8.818, 0.06, 20.201], [6.23, 10.365, 22.452], [1.92, 3.257, 18.872], [2.455, 3.362, 23.837], [6.237, 6.86, 22.438], [10.398, 6.958, 18.675], [2.01, 5.268, 17.283], [4.84, 9.472, 15.24], [4.075, 0.202, 15.592], [10.764, 1.559, 16.726], [10.281, 9.587, 17.162], [8.812, 8.481, 15.054], [9.851, 6.532, 15.753], [7.42, 1.472, 20.256], [5.981, 9.137, 16.218], [7.778, 2.633, 14.858], [5.983, 1.43, 18.559], [1.813, 6.477, 14.933], [2.54, 5.351, 20.202], [8.818, 0.397, 15.645], [9.688, 0.49, 16.919], [3.951, 8.208, 15.046], [7.411, 8.01, 13.447], [8.788, 3.347, 19.954], [2.437, 7.869, 13.234], [10.084, 1.544, 20.599], [3.766, 1.737, 13.754], [8.811, 0.808, 18.161]]}, "notes_on_the_results": {"known_limit": "Where our DFT code holds a lanthanide's 4f shell in the core, it uses pslibrary's PAW files with an added f projector. That projector was set by agreement with VASP, so a repeat in VASP isn't wholly independent. "}, "run_times": ["melt and quench of 2 cells with the learned potential PET-MAD, 64 runs (166 atoms): 2,978 to 6,451 s each on 4 vCPUs (AMD EPYC, Intel Xeon).", "r²SCAN relaxation in our DFT code, 128 runs (166 atoms): 169 to 1,270 s each on 16 vCPUs (AMD EPYC, Intel Xeon).", "HSE06 single point in our DFT code, 3 runs (166 atoms): 434 to 578 s each on 16 vCPUs (AMD EPYC)."]}